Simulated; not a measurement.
{"formula": "Zr3Cu2AuAl3", "space_group": "P-62m", "property": "Mössbauer parameters", "of": {"nucleus": "197Au"}, "method": {"name": "r²SCAN", "program": "dft", "known_error": "Those of linear gold(I) were 11 to 38% too small, and those of square-planar gold(III) up to 1.9 mm/s off, most of all where the measured one is near zero."}, "notes": ["Spin–orbit coupling is left out, which can move the gradients at and beside Au. In our tests it moved some heavy elements' by next to nothing, and Bi's in Bi₂Se₃ by over half.", "The line was fitted to shifts from −1.47 to +2.45 mm/s, so one outside that range may be further off."], "values": {"sites": {"Au": {"isomer_shift_mm_per_s": null, "quadrupole_splitting_mm_per_s": -0.98, "Vzz_1e21_V_per_m2": -9.28, "asymmetry": 0, "Vzz_axis": "along c"}}}, "structure": {"cell": {"a": 6.627, "c": 4.074}, "sites": [["Zr", "3f", 0.4267, 0, 0], ["Cu", "2d", "1/3", "2/3", 0.5], ["Au", "1a", 0, 0, 0], ["Al", "3g", 0.7449, 0, 0.5]], "relaxed_in": "r²SCAN", "starting_structure": "a calculated one from the Open Quantum Materials Database"}, "ground_state": {"method": "r²SCAN", "program": "dft", "energy_above_hull_meV_per_atom": 11, "magnetic_order": "none"}, "notes_on_the_results": {"notes": ["The parameters are for atoms at rest. Velocities are for the γ ray of 77.3 keV. The splitting has the sign of eQVzz, for the ground level's tabulated quadrupole moment Q of +547 mb (Stone, IAEA, INDC(NDS)-0833, 2021).", "At Au the isomer shift comes out as +5.40 mm/s.", "By Löwdin's projections in the DFT code, Au's d orbitals hold 9.46 electrons, and dxy + dx²−y² − (dxz + dyz)/2 − dz² is 0.00, with z along the axis of Vzz. These counts move charge from anions to cations, so they compare only between sites with like neighbours, and to about 0.03 electron. A positive imbalance makes Vzz more positive, but uneven p orbitals, which aren't counted, often outweigh it.", "The isomer shift is against a source in Pt, from the density at the nucleus by a straight line that is fitted to the measured shifts of 12 sites. It misses those by nearly a fifth of their range, so the shift isn't given as a value."]}, "run_times": {"this_property": ["r²SCAN single point with electric field gradients (9 atoms, 2,940 k-points): 96 s on 4 vCPUs (Intel Xeon).", "r²SCAN single point with electric field gradients on a coarser k-mesh as a check (9 atoms, 1,600 k-points): 64 s on 4 vCPUs (Intel Xeon).", "r²SCAN single point (9 atoms, 768 k-points): 25 s on 4 vCPUs (AMD EPYC).", "Together these used 12 vCPU-minutes."]}}